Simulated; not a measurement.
{"formula": "V5CrRu6", "space_group": "Cmmm", "property": "magnetocrystalline anisotropy and orbital moments", "method": {"name": "r²SCAN with spin–orbit coupling, in the projected form, by second variation, summed by tetrahedra", "program": "dft", "known_error": "On 20 ferromagnetic metals in our tests, given their measured structures and orders, it had the measured easy direction for 16 and the anisotropy constant within a factor of two for 10, but another order can reverse its sign. r²SCAN has no unique form for spins that can tilt. On 60 random magnets with small cells, in the DFT code but with smearing, older PAW data and coarser k-meshes, the spin–orbit part in its multicollinear form, which we trust less, differed from the projected form's by a median of 21%, and had the other sign for 6. In the projected form, second variation came within 10% of self-consistent runs for 56 of the 58 of those that had both."}, "notes": ["The anisotropy field is 2K/M, the magnetic hardness is √(K/μ₀M²), and the bound on the energy product is for a coercivity as large as that field.", "The anisotropy is for 0 K, and includes the dipolar energy. We haven't tested the orbital moments against measurements.", "An element's sites are numbered as they come in the structure.", "The remaining notes are on the crystal's structure and ground state.", "r²SCAN puts the magnetic metals Cr, Fe and Co too low in energy beside many of their compounds, so one that has been made can seem unstable, most of all where that element is among its competing phases.", "r²SCAN can give a metal moments that are too large, or that the real one lacks, and can choose the wrong order."], "caution": "Some of these results are doubtful; see the notes after them.", "structure": {"cell": {"a": 4.249, "b": 12.683, "c": 5.984}, "sites": [["V", "2a", 0, 0, 0], ["V", "4i", 0, 0.334, 0], ["V", "4j", 0, 0.3387, 0.5], ["Cr", "2d", 0, 0, 0.5], ["Ru", "4l", 0, 0.5, 0.2447], ["Ru", "8n", 0, 0.1704, 0.2495]], "relaxed_in": "r²SCAN", "starting_structure": "a calculated one from the Alexandria database"}, "values": {"anisotropy_constant_MJ_per_m3": 0.054, "anisotropy_energy_meV_per_magnetic_atom": 0.009, "easy_axis": "b", "hard_axis": "a", "direction_is_clear_of_the_k_point_error": true, "anisotropy_field_T": 0.31, "magnetic_hardness_parameter": 0.6, "bound_on_the_energy_product_kJ_per_m3": 37, "spin_magnetisation_T": 0.43, "orbital_moments_μB": {"spins along b": {"V1": -0.006, "V2": -0.004, "V3": -0.004, "Cr": 0.007, "Ru1": 0.017, "Ru2": 0.014}, "spins along c": {"V1": -0.007, "V2": -0.006, "V3": -0.003, "Cr": 0.002, "Ru1": 0.018, "Ru2": 0.014}}}, "ground_state": {"method": "r²SCAN", "program": "dft", "energy_above_hull_meV_per_atom": 27, "magnetic_order": "ferromagnetic"}, "notes_on_the_results": {"notes": ["Spin–orbit coupling is added to the collinear state by second variation. In r²SCAN the spin moments within atomic spheres are V1 0.84, V2 0.68, V3 0.69, Cr 2.89, Ru1 −0.14, Ru2 −0.17 μB. The magnetic atoms are taken to be those of V1, V2, V3 and Cr.", "The easiest direction is b. Spins along c cost 0.0090 meV per magnetic atom more, and along a, the hardest, 0.0143. The barrier between the first two is K = 0.054 MJ/m³, to within about 0.024 from the k-points and how they are summed.", "In meV per magnetic atom, the energy along c less that along b is made of +0.0041 from spin–orbit coupling in second variation with smearing, +0.0062 from removing the smearing and −0.0013 from the dipolar fields between the atoms (without a sample's shape). Half the change in each element's spin–orbit energy is V −0.0002, Cr −0.0095, Ru +0.0130. That splits what two elements cause together equally between them, and would add up to the first part if second order were exact. The shares leave out what removing the smearing adds, so they are at best a rough guide to which element causes the anisotropy.", "Orbital moments are means over a site's atoms, projected on orthogonalised (Löwdin) atomic orbitals, in second variation, and positive where parallel to the atom's spin.", "The elements' parts nearly cancel, so second variation may be far off a self-consistent result.", "The dipolar part is summed over the spin density of the run without spin–orbit coupling. It leaves out each atom's field on itself, taking an atom to be all the points that lie nearest to it. With touching spheres as the atoms, it would be −0.0014 meV per magnetic atom, in place of −0.0013.", "In its projected form, r²SCAN sees the spin density only along the direction that is being tested, so a tilt of the spins away from that direction has no exchange field.", "The finest k-mesh has 2,400 points. The directions' energies are summed on it by tetrahedra, which have no smearing but converge more slowly with the k-mesh. The density, the spin and orbital moments and the elements' shares have a Gaussian smearing of 0.1 eV. The PAW data and the cutoff, of 528 eV, are the defaults of the DFT code."]}, "run_times": {"this_property": ["r²SCAN single point (12 atoms, 300 k-points, spin-polarised): 21 s on 8 vCPUs (Intel Xeon).", "NumPy and SciPy, dipolar sum over the spin density: 4 s on 8 vCPUs (Intel Xeon).", "r²SCAN single point with force-theorem magnetic anisotropy, continued from the converged state (12 atoms, 300 k-points, 2,400-point k-mesh for the non-self-consistent bands, spin-polarised): 3.6 min on 8 vCPUs (Intel Xeon).", "Together these used 32 vCPU-minutes."]}}